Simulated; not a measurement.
{"formula": "Nb4MnPt5", "space_group": "P4/mmm", "property": "magnetocrystalline anisotropy and orbital moments", "method": {"name": "r²SCAN with spin–orbit coupling, in the projected form, by second variation, summed by tetrahedra", "program": "dft", "known_error": "On 20 ferromagnetic metals in our tests, given their measured structures and orders, it had the measured easy direction for 16 and the anisotropy constant within a factor of two for 10, but another order can reverse its sign. r²SCAN has no unique form for spins that can tilt. On 60 random magnets with small cells, in the DFT code but with smearing, older PAW data and coarser k-meshes, the spin–orbit part in its multicollinear form, which we trust less, differed from the projected form's by a median of 21%, and had the other sign for 6. In the projected form, second variation came within 10% of self-consistent runs for 56 of the 58 of those that had both."}, "notes": ["In the calculated order, spins are opposed in all of the Mn–Mn pairs at 2.81 Å and in none at 3.98 Å. The real crystal's pattern can be another.", "With so heavy an element, second variation can be a third off a self-consistent result.", "The anisotropy is for 0 K, and includes the dipolar energy. We haven't tested the orbital moments against measurements.", "An element's sites are numbered as they come in the structure.", "The remaining notes are on the crystal's structure and ground state.", "r²SCAN can give a metal moments that are too large, or that the real one lacks, and can choose the wrong order."], "values": {"anisotropy_constant_MJ_per_m3": -0.23, "anisotropy_energy_meV_per_magnetic_atom": -0.22, "easy_plane_at_right_angles_to": "c", "direction_is_clear_of_the_k_point_error": true, "orbital_moments_μB": {"spins along c": {"Nb1": -0.009, "Mn": 0.023}, "spins along a": {"Nb1": 0.002, "Mn": 0.022}}}, "structure": {"cell": {"a": 2.812, "c": 20.078}, "sites": [["Nb", "2g", 0, 0, 0.1938], ["Nb", "2g", 0, 0, 0.398], ["Mn", "1a", 0, 0, 0], ["Pt", "1d", 0.5, 0.5, 0.5], ["Pt", "2h", 0.5, 0.5, 0.0937], ["Pt", "2h", 0.5, 0.5, 0.2954]], "relaxed_in": "r²SCAN", "starting_structure": "a calculated one from the Alexandria database"}, "ground_state": {"method": "r²SCAN", "program": "dft", "energy_above_hull_meV_per_atom": 3, "magnetic_order": "antiferromagnetic"}, "notes_on_the_results": {"notes": ["Spin–orbit coupling is added to the collinear state by second variation. In r²SCAN the spin moments within atomic spheres are Nb1 ±0.10, Mn ±4.05 μB.", "The spins lie in the plane at right angles to c. Along c they cost 0.223 meV per magnetic atom more, so K = −0.225 MJ/m³, to within about 0.028 from the k-points and how they are summed.", "In meV per magnetic atom, the energy along a less that along c is made of −0.252 from spin–orbit coupling in second variation with smearing, −0.056 from removing the smearing and +0.084 from the dipolar fields between the atoms (without a sample's shape). Half the change in each element's spin–orbit energy is Nb −0.047, Mn −0.116, Pt −0.034. That splits what two elements cause together equally between them, and would add up to the first part if second order were exact.", "Orbital moments are means over a site's atoms, projected on orthogonalised (Löwdin) atomic orbitals, in second variation, and positive where parallel to the atom's spin.", "The dipolar part is summed over the spin density of the run without spin–orbit coupling. It leaves out each atom's field on itself, taking an atom to be all the points that lie nearest to it.", "In its projected form, r²SCAN sees the spin density only along the direction that is being tested, so a tilt of the spins away from that direction has no exchange field.", "The finest k-mesh has 1,296 points. The directions' energies are summed on it by tetrahedra, which have no smearing but converge more slowly with the k-mesh. The density, the spin and orbital moments and the elements' shares have a Gaussian smearing of 0.1 eV. The PAW data and the cutoff, of 627 eV, are the defaults of the DFT code."]}, "run_times": {"this_property": ["r²SCAN single point (20 atoms, 162 k-points, spin-polarised): 63 s on 8 vCPUs (Intel Xeon).", "NumPy and SciPy, dipolar sum over the spin density: 11 s on 8 vCPUs (Intel Xeon).", "r²SCAN single point with force-theorem magnetic anisotropy, continued from the converged state, 2 runs (20 atoms, 162 k-points, spin-polarised): 3.6 min and 10 min (1,296-point k-mesh for the non-self-consistent bands) on 8 vCPUs (Intel Xeon).", "Together these used 2.0 vCPU-hours."]}}